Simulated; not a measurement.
{"formula": "Zr2TaPt", "space_group": "P4/mmm", "property": "Bader charges", "method": {"name": "r²SCAN, with Bader's analysis of the density", "program": "our DFT code", "known_error": "In our tests on over 100 crystals, our DFT code's and VASP's mean charges of an element differed by 0.01 e in the median, and by about 0.3 e at most, in perchlorates, where our DFT code's match a calculation with all the electrons."}, "notes": ["A Bader charge is not an oxidation state: in a salt it's usually smaller, and in an alloy it also counts how the atoms share the space.", "Our own script averages the atoms' charges, and gives any maximum of the density on a bond between two like atoms of a non-metal or metalloid to those atoms.", "Electrons between the atoms, as in an electride, count as an atom's unless the density has a maximum there.", "The values leave out spin–orbit coupling."], "structure": {"cell": {"a": 3.367, "c": 6.799}, "sites": [["Zr", "2g", 0, 0, 0.2566], ["Ta", "1c", 0.5, 0.5, 0], ["Pt", "1d", 0.5, 0.5, 0.5]], "relaxed_in": "r²SCAN", "starting_structure": "a calculated one from the Alexandria database"}, "values": {"mean_charges_e": {"Zr": 1.24, "Ta": -0.74, "Pt": -1.73}, "mean_basin_volumes_Å3": {"Zr": 14.8, "Ta": 23.0, "Pt": 24.5}}, "ground_state": {"method": "r²SCAN", "program": "our DFT code", "energy_above_hull_meV_per_atom": 102, "magnetic_order": "none"}, "run_times": {"this_property": ["Our DFT code, r²SCAN single point with Bader charges (4 atoms, 2,700 k-points): 10 s on 4 vCPUs (AMD EPYC)."]}}